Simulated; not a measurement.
{"formula": "BaSrTe2", "space_group": "R-3m", "property": "lattice thermal conductivity", "of": {"temperature_K": 300}, "method": {"name": "the phonons' Boltzmann equation with three-phonon, four-phonon and isotope scattering, and wave-like tunnelling between branches, on forces from r²SCAN+rVV10", "program": "The DFT code, phono3py 4.13 and FourPhonon 1.3, with our own scripts for the force constants", "known_error": "In our test of r²SCAN near 300 K on 44 crystals that are bonded in three dimensions, it lay typically 13% above single crystals' measured values and 50% above polycrystals', and one in ten was off by a factor of 2."}, "notes": ["Ba and Sr are ordered here on sites with like surroundings, over which a real sample may mix them at random. The conductivity is the ordered model's. Scattering by disorder is left out, so the disordered alloy's may be several times lower, above all where it mixes unlike masses.", "The conductivity is a mean over directions, for the perfect lattice as it is at 0 K, whether or not that survives to this temperature.", "The force constants were fitted to the forces in 108 randomly displaced supercells, with Born charges found by perturbation theory with r²SCAN.", "The strongest bonds set the cubic forces' share, which says little of a loosely held atom.", "The carriers' medians are weighted by the heat that each mode carries, and that of the free path needn't be the product of the other two. These medians follow whichever modes still carry the heat, so more scattering can raise them.", "Branches are counted from the lowest at each wavevector.", "The phonons' mesh has 3,249 wavevectors, and a listed mode's share of the heat is that of all its equivalent wavevectors together. The modes nearest Γ also stand for the longer waves that the mesh misses, so their shares, and those of the lowest frequencies, depend on the mesh. The four-phonon rates are sampled at random, so the lifetime and share of a mode that is scattered mostly that way can be far off.", "Tunnelling between branches is in the conductivity, and is left out of the shares of the heat and of the medians.", "The grains' walls are taken to scatter every phonon.", "Wavevectors q are in the reciprocal axes of the conventional cell.", "The values leave out spin–orbit coupling.", "The remaining notes are on the crystal's structure and ground state.", "The gap in r²SCAN+rVV10 is typically 20 to 30% too narrow, by our tests.", "With spin–orbit coupling a gap in r²SCAN+rVV10 is usually too narrow, so it needn't be nearer the real one than the gap without."], "structure": {"cell": {"a": 4.836, "c": 23.716}, "sites": [["Ba", "3a", 0, 0, 0], ["Sr", "3b", 0, 0, 0.5], ["Te", "6c", 0, 0, 0.2457]], "relaxed_in": "r²SCAN+rVV10", "starting_structure": "a calculated one from the Alexandria database"}, "values": {"conductivity_W_per_m_K": 7.1, "conductivity_by_axis_W_per_m_K": {"a": 7.0, "b": 7.0, "c": 7.3}, "isotopically_pure_conductivity_W_per_m_K": 7.3, "conductivity_in_100_nm_grains_W_per_m_K": 5.1, "frequency_below_which_heat_is_carried_in_100_nm_grains_cm-1": {"50%": 60, "90%": 92}, "percent_of_heat_by_the_lowest_three_branches_in_100_nm_grains": 56, "lattice_thermal_diffusivity_mm2_per_s": 7.0, "isochoric_heat_capacity_MJ_per_m3_K": 1.02, "heat_carriers": {"median_free_path_nm": 30, "median_speed_km_per_s": 1.7, "median_lifetime_ps": 15, "percent_of_heat_capacity_that_carries_half_the_heat": 9.6}, "frequency_below_which_heat_is_carried_cm-1": {"50%": 53, "90%": 90}, "percent_of_heat_by_frequency_cm-1": {"0 to 20": 9, "20 to 30": 9, "30 to 40": 11, "40 to 50": 16, "50 to 60": 14, "60 to 70": 9, "70 to 80": 10, "80 to 90": 12, "90 to 100": 6, "over 100": 4}, "percent_of_heat_by_branch": {"1": 26, "2": 22, "3": 16, "4": 9, "5": 12, "6": 8, "7 to 12": 7}, "modes_that_carry_the_most_heat": [{"branch": 1, "at": "q = (1/19, 1/19, 0)", "equivalent_wavevectors": 6, "frequency_cm-1": 12, "speed_km_per_s": 1.6, "lifetime_ps": 430, "percent_of_heat": 1.1}, {"branch": 3, "at": "q = (0, 0, 1/3)", "equivalent_wavevectors": 2, "frequency_cm-1": 15, "speed_km_per_s": 3.2, "lifetime_ps": 170, "percent_of_heat": 0.9}, {"branch": 1, "at": "q = (0, 1/19, 1/3)", "equivalent_wavevectors": 6, "frequency_cm-1": 11, "speed_km_per_s": 1.8, "lifetime_ps": 200, "percent_of_heat": 0.8}, {"branch": 1, "at": "q = (1/19, 1/19, 2/3)", "equivalent_wavevectors": 12, "frequency_cm-1": 19, "speed_km_per_s": 1.6, "lifetime_ps": 190, "percent_of_heat": 0.8}, {"branch": 2, "at": "q = (1/19, 0, 1/3)", "equivalent_wavevectors": 6, "frequency_cm-1": 11, "speed_km_per_s": 2.0, "lifetime_ps": 130, "percent_of_heat": 0.6}, {"branch": 1, "at": "q = (1/19, 0, 1/3)", "equivalent_wavevectors": 6, "frequency_cm-1": 11, "speed_km_per_s": 1.8, "lifetime_ps": 150, "percent_of_heat": 0.5}, {"branch": 1, "at": "q = (2/19, 1/19, 1/3)", "equivalent_wavevectors": 12, "frequency_cm-1": 20, "speed_km_per_s": 1.6, "lifetime_ps": 120, "percent_of_heat": 0.5}, {"branch": 3, "at": "q = (1/19, 0, 0)", "equivalent_wavevectors": 6, "frequency_cm-1": 15, "speed_km_per_s": 3.8, "lifetime_ps": 31, "percent_of_heat": 0.5}], "heat_capacity_weighted_anharmonic_linewidth_percent_of_frequency": 0.87, "cubic_forces_at_classical_thermal_displacements_percent_of_harmonic": 20, "four_phonon_percent_of_heat_carrying_phonons_scattering": 16, "tunnelling_percent_of_conductivity": 1}, "ground_state": {"method": "r²SCAN+rVV10", "program": "dft", "energy_above_hull_meV_per_atom": 7, "magnetic_order": "none"}, "notes_on_the_results": {"notes": ["The conductivity would be 28% higher without four-phonon scattering, and 5% lower in the relaxation-time approximation.", "Our own correction for the longest sound waves, which phono3py's mesh samples poorly, gives 3% of the conductivity.", "By the fitted force constants, the lowest optical mode at Γ is 82 cm⁻¹, moving the atoms mostly perpendicular to c, with 64% of its kinetic energy on Ba and 29% on Sr; and the lowest mode of the waves that double the cell, at q = (0, 1/2, 1), is 45 cm⁻¹, with 53% of its kinetic energy on Te, 33% on Ba and 14% on Sr. A mode can be low because its atoms are heavy, so these shares needn't show which atom is held most loosely.", "A separate calculation of its harmonic spectrum, by frozen waves, found no imaginary mode at its own wavevectors."]}, "run_times": {"this_property": ["Drawing of randomly displaced supercells: 1 s on 4 vCPUs (AMD EPYC).", "r²SCAN+rVV10 single point, 56 runs: from 11 s (16 atoms, 2×2×2 k-mesh) to 27 s (32 atoms, 4 k-points) on 4 vCPUs (AMD EPYC), summing to 16 min.", "r²SCAN+rVV10 single point, 56 runs: from 5 s (24 atoms, 2×2×2 k-mesh) to 24 s (32 atoms, 18 k-points) on 16 vCPUs, summing to 10 min.", "r²SCAN DFPT permittivity and Born charges with their ground state (4 atoms, 108 k-points, further k-points of its own for the field's response): 27 s on 4 vCPUs (AMD EPYC).", "phono3py and FourPhonon, phonon Boltzmann transport with three-phonon scattering and randomly sampled four-phonon processes, after a fit of force constants to given forces (4 atoms, 3,249 three-phonon q-points): 2.2 min on 16 vCPUs (AMD EPYC).", "Together these used 4.4 vCPU-hours."]}}